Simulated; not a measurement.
{"formula": "MnGaF5", "space_group": "C2/c", "property": "orbital make-up of the electronic states", "method": {"name": "r²SCAN+U (U = 1.7 eV on Mn), with Löwdin's projections of the states", "program": "our DFT code", "known_error": "In our tests on eleven compounds of Cr to Ni, VASP's U, which acts on other orbitals than our DFT code's, gave the d states 1 to 9 points more of the valence edge, in one made the lowest empty state another band's, and moved the d states' centre up by up to 0.4 eV and the anion's p down by up to 0.6 in the five where those were compared, while another choice of orbitals often changes a share by 10 to 60% of itself."}, "notes": ["Our DFT code projects the states on free atoms' orbitals, made orthogonal by Löwdin's method, and our own script averages over energy, so counts and shares are approximate.", "A shell's centre is the mean energy of the middle 80% of its filled states, over all its element's atoms, and its marks are the means around their 10% and 90% points. Its count includes its share of the bonds, so a formally empty shell has one too.", "What a shell has below the lowest energy that is counted, as in the 2s bands of N, O and F, is left out, so its count can be short.", "Energies are from the valence-band top, and states are counted down to −12 eV, or −17 for Ga 4s. A shell may have gaps between its marks, so its centre is a mean and needn't be a level. Weight in a distant band can pull a mark far out, and the centre too.", "The U lowers the filled states of the shell that it acts on and raises the empty ones, so these figures depend on its size.", "The shares of the highest filled and the lowest empty state are means over any states that are degenerate with them. Those within 0.3 eV can differ, since a flatter band nearby can outweigh that state.", "The remaining notes are on the crystal's structure and ground state.", "In our tests on five chlorides and bromides, the gap in r²SCAN with a U was up to 1.5 eV too narrow. We have tested no fluoride, whose gap may be several eV too narrow.", "r²SCAN+U can choose the wrong magnetic order, or give one to a crystal that really has none."], "caution": "Some of these results are doubtful; see the notes after them.", "values": {"filled_shells": {"Mn 3d": {"electrons_per_atom": 5.1, "centre_eV": -1.65, "lower_mark_eV": -4.7, "upper_mark_eV": -0.3}, "Ga 4s": {"electrons_per_atom": 0.4, "centre_eV": -7.83, "lower_mark_eV": -8.4, "upper_mark_eV": -5.7}, "Ga 4p": {"electrons_per_atom": 0.5, "centre_eV": -5.62, "lower_mark_eV": -7.0, "upper_mark_eV": -3.6}, "F 2p": {"electrons_per_atom": 5.6, "centre_eV": -4.16, "lower_mark_eV": -6.4, "upper_mark_eV": -2.7}}, "shares_within_0.3_eV_of_the_valence_band_top_percent": {"Mn 3d": 71, "F 2p": 24, "Ga 4s": 1, "the rest": 4}, "shares_within_0.3_eV_of_the_conduction_band_bottom_percent": {"Ga 4s": 35, "F 2p": 5, "Ga 4p": 2, "the rest": 57}, "shares_of_the_highest_filled_state_percent": {"Mn 3d": 70, "F 2p": 27, "the rest": 3}, "shares_of_the_lowest_empty_state_percent": {"Ga 4s": 36, "F 2p": 3, "the rest": 61}}, "structure": {"cell": {"a": 8.595, "b": 6.227, "c": 7.412, "beta": 115.75}, "sites": [["Mn", "4e", 0, 0.4628, 0.25], ["Ga", "4a", 0, 0, 0], ["F", "4e", 0, 0.086, 0.25], ["F", "8f", 0.0209, 0.2972, 0.9688], ["F", "8f", 0.2374, 0.0337, 0.6266]], "relaxed_in": "r²SCAN+U (U = 1.7 eV on Mn)", "starting_structure": "a calculated one from the Alexandria database"}, "ground_state": {"method": "r²SCAN+U", "program": "our DFT code", "energy_above_hull_meV_per_atom": 10, "magnetic_order": "antiferromagnetic"}, "notes_on_the_results": {"notes": ["The rest of the states lies in shells that aren't named, such as most elements' outer s, or in no orbital, as between the atoms. At the conduction-band bottom it is so large that the named shells are a poor description. Most metals' empty p shells aren't projected on, so their neighbours' counts and shares take in part of that weight.", "The remaining notes are on the crystal's structure and ground state.", "Only estimates put some other structures of this formula higher, so one may still be lower. They rest on stored DFT results in our DFT code's r²SCAN+U+rVV10, shifted by a fit to the scale of our DFT code's r²SCAN+U. Only the shift depends on structures that a learned potential relaxed."]}, "run_times": {"this_property": ["Our DFT code, r²SCAN+U single point with density of states (14 atoms, 100 k-points, 1,296-point k-mesh for the density of states, spin-polarised): 97 s on 16 vCPUs (AMD EPYC)."]}}